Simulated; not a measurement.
{"formula": "CaYPdCu", "space_group": "Amm2", "property": "plasma frequency and Fermi velocity", "method": {"name": "r²SCAN", "program": "The DFT code and BoltzTraP2 26.3.1", "known_error": "In our tests on 28 metals, its plasma frequencies missed the measured ones by 13% in the median and were mostly too high, most of all in the magnets Fe and FeSn, at 1.7 and 2.6 times the measured."}, "notes": ["BoltzTraP2 interpolated the bands from 968 irreducible k-points. The sums over the Fermi surface are at 300 K, without spin–orbit coupling. The plasma frequency is Drude's, unscreened. All electrons are taken to have one mean free path λ, which isn't calculated. Correlations that make electrons heavier are left out."], "values": {"plasma_frequency_eV": 4.19, "rms_fermi_velocity_1e5_m_per_s": 4.9, "resistivity_times_mean_free_path_1e-16_ohm_m2": 15.0, "lowest_plasma_frequency_eV": 3.39, "highest_plasma_frequency_eV": 4.79, "resistivity_times_mean_free_path_along_best_axis_1e-16_ohm_m2": 12.4, "resistivity_times_mean_free_path_along_worst_axis_1e-16_ohm_m2": 21.6}, "structure": {"cell": {"a": 4.313, "b": 3.898, "c": 10.773}, "sites": [["Ca", "2a", 0, 0, 0], ["Y", "2b", 0.5, 0, 0.2791], ["Pd", "2a", 0, 0, 0.7177], ["Cu", "2b", 0.5, 0, 0.5737]], "relaxed_in": "r²SCAN", "starting_structure": "a calculated one from the Alexandria database"}, "ground_state": {"method": "r²SCAN", "program": "dft", "energy_above_hull_meV_per_atom": 41, "magnetic_order": "none"}, "notes_on_the_results": {"notes": ["The plasma frequency is 4.79 eV along a, 4.27 along b and 3.39 along c, with a root mean square of 4.19. On their own k-mesh, these sums have 0.63 states per eV and atom at the Fermi level.", "The resistivity times λ is 12.4 × 10⁻¹⁶ Ω m² along a, 13.8 along b and 21.6 along c, with a harmonic mean of 15.0."]}, "run_times": {"this_property": ["r²SCAN single point with band energies, 4 runs (4 atoms, 480 k-points): from 19 s (bands at 150 k-points) to 29 s (bands at 320 k-points) on 4 vCPUs (AMD EPYC), summing to 88 s.", "r²SCAN single point with band energies (4 atoms, 480 k-points, bands at 968 k-points): 14 s on 16 vCPUs (AMD EPYC).", "BoltzTraP2, band interpolation and Boltzmann transport, 3 runs (4 atoms, 3 bands): from 6 s (150 irreducible k-points) to 10 s (968 irreducible k-points) on 4 vCPUs (AMD EPYC), summing to 22 s.", "Together these used 11 vCPU-minutes."]}}